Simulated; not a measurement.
{"material": "amorphous SiO₂/largely crystalline HfO₂ with an oxide layer of 75% B and 25% Li", "family": "dipole layers between amorphous silica and largely crystalline hafnia", "design": {"dopant": "Li", "codopant": "B", "share": 75}, "added_cations_1e14_per_cm2": {"B": 5.44, "Li": 1.81}, "method": "Learned potentials made this structure. NEP89 quenched the two films, and PET-MAD relaxed them, and then, with every mass set to 25 u, melted the middle of the stack at 5000 K, held it at 3200 K for 4.5 ps, cooled it to 1400 K in 9 ps and then to 100 K, and relaxed it. r²SCAN at 500 eV (PAW, Γ point, dipole correction) then relaxed it for up to 12 steps, towards 0.12 eV/Å. Atoms tagged 0 stayed where the potentials put them, and those tagged 2 moved as one body. The undoped stacks' and crystalline oxides' values were calculated beforehand in the DFT code, with the same PAW files. A threshold shift is the vacuum step of a blank, which is the same stack with a layer of HfO₂, less this stack's.", "check_against_measurements": "This method missed its check: for six elements, differences between mean shifts were 0.32 V off, where 0.25 was allowed and predicting no change gives 0.44. That supports a large change's direction, and not its size. The other quantities are unchecked. No measured shift was compared for B. No measured shift was compared for Li.", "limits": "There is no silicon channel, gate metal or fixed charge, and the layer was put at the interface by hand. The potentials have no explicit long-range electrostatics. PET-MAD's energies favour large dipoles more than r²SCAN's do, so it probably exaggerates differences between layers. The slab's free faces can set its gap. The melt's height is fixed by an assumed volume for each oxide, which the added thickness mostly repeats.", "note": "This is one small glass. Its step scatters from glass to glass by 0.6 to 1.2 V, depending on the layer, so only the mean of many is a prediction. A state's shares are as the DFT code divides it among the atoms, and another division would give other shares.", "zero_of_the_shifts": "The blank only adds HfO₂ to HfO₂, which should shift nothing, yet its vacuum step lies 0.26 ± 0.05 V from that of the stack with no layer, for an unknown cause. So the zero of these shifts is unsure by about that much, and those from the blank were mostly more negative than the measured ones.", "threshold_shift_of_all_cells_V": {"mean": -0.619, "standard_error": 0.096, "cells": 128, "mean_from_the_stack_with_no_layer": -0.355}, "r2SCAN": {"vacuum_step_hafnia_less_silica_eV": -2.249, "slab_gap_eV": 3.086, "highest_filled_state_shares": {"O": 0.93, "Si": 0.05, "Hf": 0.0, "Li": 0.02, "B": 0.0}, "lowest_empty_state_shares": {"O": 0.39, "Si": 0.0, "Hf": 0.61, "Li": 0.0, "B": 0.0}, "threshold_shift_V": 0.834, "largest_force_left_eV_per_angstrom": 0.086, "dopants": {"B": {"effective_coordination_number": 2.8, "oxygen_bond_angstrom": 1.349, "share_of_its_oxygens_on_Si": 0.44, "share_of_its_oxygens_on_Hf": 0.44}, "Li": {"effective_coordination_number": 1.94, "oxygen_bond_angstrom": 1.858, "share_of_its_oxygens_on_Si": 0.75, "share_of_its_oxygens_on_Hf": 0.25}}, "Si_O_Si_bridges": 43, "oxygens_on_one_Si": 10, "O_O_bonds": 0}, "structure_from_the_learned_potentials": {"cell_angstrom": [10.5, 10.5, 28.0], "elements": "O O O O O Si Si O Si Si Si O Si Si O O O Si O Si Si O O Si Si Si O O O O O Si O O O O O O O O Si O O O Si O O O O O O O O Si O O O Si Si O Si Si Si O Si O Si O O O O O Hf O O O Hf O Hf O O O O O O O Hf O O O Hf Hf O O O O Hf O O O O O O Hf Hf O Hf O Hf O O Hf O O Hf Hf O O Hf O Hf O Hf O Hf O Hf O O Hf O Hf O O Hf O O O O O O O Hf Hf O Li B O O O O O B B B B B Li O O O O", "tags": "101011000000111100101101001100010011001110100001010111001011010010110110211222221212112212212221212111111112222111222112211211122212121221211211111111111111111111", "positions_angstrom": [[0.046, 6.744, 10.502], [6.463, 9.793, 5.078], [8.723, 6.377, 12.232], [7.145, 3.904, 5.459], [6.578, 4.917, 12.31], [9.2, 0.884, 8.766], [5.062, 9.721, 5.916], [4.737, 3.018, 6.002], [2.286, 0.317, 5.996], [1.471, 7.931, 7.265], [6.609, 5.971, 8.352], [3.157, 4.156, 7.732], [2.884, 6.05, 11.471], [9.835, 5.605, 11.382], [1.371, 8.194, 8.86], [4.455, 5.881, 11.362], [5.326, 6.929, 7.977], [5.747, 4.28, 6.194], [2.443, 7.579, 11.24], [3.699, 2.698, 7.192], [1.117, 7.946, 10.42], [5.12, 3.461, 10.533], [3.79, 0.089, 5.36], [5.667, 4.9, 10.979], [8.681, 3.822, 6.027], [6.807, 9.943, 8.346], [8.598, 9.222, 11.487], [3.726, 9.52, 12.625], [4.597, 8.189, 5.807], [6.177, 4.528, 7.745], [0.676, 4.201, 8.371], [4.122, 2.299, 9.954], [8.748, 3.639, 7.647], [8.982, 10.395, 5.139], [0.229, 4.928, 12.555], [6.641, 5.695, 9.925], [1.889, 9.407, 6.708], [8.011, 6.479, 7.631], [9.715, 2.193, 9.546], [7.562, 0.845, 8.71], [2.156, 4.151, 9.038], [4.516, 2.015, 8.411], [9.201, 4.605, 16.98], [9.978, 0.842, 7.356], [9.97, 1.032, 5.74], [5.452, 10.163, 7.456], [8.366, 7.775, 5.316], [2.565, 2.822, 9.887], [2.732, 6.909, 7.013], [0.456, 9.182, 11.263], [0.962, 0.732, 5.132], [3.029, 0.554, 14.975], [4.158, 0.969, 10.806], [4.676, 0.14, 12.111], [9.45, 2.54, 5.38], [2.49, 1.681, 6.87], [6.534, 7.68, 12.03], [7.912, 9.303, 5.657], [7.011, 9.001, 11.216], [6.692, 8.938, 9.608], [9.066, 6.73, 6.371], [7.207, 6.368, 12.694], [4.341, 6.862, 6.668], [4.889, 5.607, 5.762], [4.743, 0.774, 14.819], [9.337, 5.275, 5.689], [9.726, 3.698, 8.954], [6.218, 10.245, 11.767], [0.046, 7.358, 6.701], [2.287, 5.312, 10.138], [9.294, 4.567, 10.256], [7.828, 9.237, 7.291], [9.622, 9.414, 21.382], [1.587, 5.94, 18.652], [6.623, 7.743, 17.12], [0.234, 0.664, 21.102], [6.953, 7.664, 22.472], [5.802, 2.414, 22.912], [4.362, 2.412, 21.392], [2.994, 9.406, 22.854], [9.396, 9.323, 19.17], [0.549, 5.915, 22.918], [9.487, 7.539, 17.17], [5.802, 5.918, 22.912], [1.522, 9.439, 18.859], [9.293, 2.477, 19.071], [6.954, 4.165, 22.478], [2.992, 5.909, 22.866], [4.103, 9.462, 19.214], [0.235, 4.162, 21.105], [9.619, 2.414, 21.384], [2.714, 7.666, 18.725], [2.956, 0.663, 20.907], [5.482, 4.162, 21.096], [2.993, 2.405, 22.871], [5.381, 9.917, 15.494], [9.62, 5.914, 21.38], [3.706, 0.626, 17.221], [0.55, 2.412, 22.922], [9.648, 2.764, 15.614], [4.113, 4.264, 17.394], [4.956, 1.217, 13.304], [8.151, 9.188, 14.387], [5.199, 2.468, 17.498], [0.498, 5.979, 16.804], [6.296, 5.111, 16.1], [0.108, 9.249, 17.345], [5.483, 7.66, 21.086], [4.365, 5.91, 21.391], [2.959, 7.65, 20.906], [8.241, 2.418, 22.85], [8.079, 7.602, 18.694], [6.775, 3.229, 18.294], [4.052, 5.959, 19.283], [1.702, 7.66, 22.491], [1.7, 4.159, 22.498], [8.21, 4.164, 20.893], [1.508, 2.332, 18.952], [5.338, 6.038, 17.584], [8.209, 0.668, 20.892], [6.95, 0.665, 22.475], [9.394, 5.987, 19.306], [2.605, 0.652, 18.941], [8.241, 9.415, 22.842], [2.628, 4.175, 18.743], [8.199, 4.527, 14.81], [8.05, 0.502, 18.784], [2.957, 4.152, 20.914], [0.551, 9.412, 22.919], [4.366, 9.411, 21.384], [4.134, 7.672, 17.303], [1.702, 0.66, 22.493], [4.054, 2.32, 19.24], [0.238, 7.665, 21.097], [8.241, 4.356, 18.831], [5.802, 9.414, 22.905], [8.242, 5.918, 22.844], [1.511, 7.766, 16.958], [8.212, 7.662, 20.89], [6.921, 9.293, 19.028], [6.861, 5.907, 18.892], [5.48, 0.664, 21.09], [0.076, 2.322, 17.365], [5.446, 9.377, 17.532], [5.149, 2.121, 15.595], [2.208, 9.565, 13.492], [2.686, 0.634, 16.258], [6.362, 0.752, 17.735], [0.802, 5.692, 14.815], [2.394, 5.631, 12.976], [9.68, 10.082, 9.559], [9.422, 0.524, 17.321], [9.71, 9.537, 10.798], [8.99, 3.917, 15.725], [7.138, 5.364, 15.104], [9.326, 9.31, 14.741], [1.122, 5.421, 13.502], [6.528, 8.458, 14.794], [6.97, 6.494, 14.306], [1.26, 4.019, 17.126], [1.426, 0.715, 16.826], [0.018, 9.414, 15.197]]}, "structure_after_r2SCAN": {"cell_angstrom": [10.5, 10.5, 28.0], "elements": "O O O O O Si Si O Si Si Si O Si Si O O O Si O Si Si O O Si Si Si O O O O O Si O O O O O O O O Si O O O Si O O O O O O O O Si O O O Si Si O Si Si Si O Si O Si O O O O O Hf O O O Hf O Hf O O O O O O O Hf O O O Hf Hf O O O O Hf O O O O O O Hf Hf O Hf O Hf O O Hf O O Hf Hf O O Hf O Hf O Hf O Hf O Hf O O Hf O Hf O O Hf O O O O O O O Hf Hf O Li B O O O O O B B B B B Li O O O O", "tags": "101011000000111100101101001100010011001110100001010111001011010010110110211222221212112212212221212111111112222111222112211211122212121221211211111111111111111111", "positions_angstrom": [[0.095, 6.82, 10.626], [6.463, 9.793, 5.078], [8.699, 6.378, 12.236], [7.145, 3.904, 5.459], [6.528, 4.977, 12.339], [9.194, 0.909, 8.76], [5.062, 9.721, 5.916], [4.737, 3.018, 6.002], [2.286, 0.317, 5.996], [1.471, 7.931, 7.265], [6.609, 5.971, 8.352], [3.157, 4.156, 7.732], [2.898, 6.131, 11.409], [9.855, 5.639, 11.418], [1.328, 8.206, 8.849], [4.456, 5.898, 11.288], [5.326, 6.929, 7.977], [5.747, 4.28, 6.194], [2.541, 7.681, 11.147], [3.699, 2.698, 7.192], [1.152, 8.015, 10.422], [5.146, 3.456, 10.547], [3.79, 0.089, 5.36], [5.674, 4.908, 10.972], [8.681, 3.822, 6.027], [6.807, 9.943, 8.346], [8.643, 9.223, 11.485], [3.869, 9.626, 12.746], [4.597, 8.189, 5.807], [6.177, 4.528, 7.745], [0.676, 4.201, 8.371], [4.136, 2.311, 9.953], [8.748, 3.639, 7.647], [8.982, 10.395, 5.139], [0.238, 4.981, 12.612], [6.669, 5.678, 9.922], [1.889, 9.407, 6.708], [8.011, 6.479, 7.631], [9.701, 2.217, 9.552], [7.557, 0.854, 8.701], [2.158, 4.169, 9.037], [4.516, 2.015, 8.411], [9.192, 5.027, 16.905], [9.978, 0.842, 7.356], [9.97, 1.032, 5.74], [5.452, 10.163, 7.456], [8.366, 7.775, 5.316], [2.586, 2.857, 9.909], [2.732, 6.909, 7.013], [0.51, 9.269, 11.253], [0.962, 0.732, 5.132], [3.108, 0.861, 14.913], [4.181, 0.966, 10.789], [4.772, 0.232, 12.117], [9.45, 2.54, 5.38], [2.49, 1.681, 6.87], [6.532, 7.73, 11.97], [7.912, 9.303, 5.657], [7.052, 9.051, 11.202], [6.701, 8.959, 9.613], [9.066, 6.73, 6.371], [7.18, 6.431, 12.669], [4.341, 6.862, 6.668], [4.889, 5.607, 5.762], [4.827, 1.045, 14.753], [9.337, 5.275, 5.689], [9.725, 3.72, 8.956], [6.307, 10.324, 11.766], [0.046, 7.358, 6.701], [2.263, 5.358, 10.114], [9.347, 4.619, 10.258], [7.828, 9.237, 7.291], [9.671, 9.74, 21.339], [1.645, 6.267, 18.601], [6.665, 8.033, 17.092], [0.284, 0.99, 21.06], [7.002, 7.99, 22.43], [5.851, 2.74, 22.869], [4.412, 2.738, 21.35], [3.043, 9.732, 22.812], [9.452, 9.644, 19.135], [0.599, 6.241, 22.875], [9.534, 7.864, 17.134], [5.852, 6.244, 22.869], [1.582, 9.769, 18.801], [9.337, 2.789, 19.024], [7.003, 4.491, 22.435], [3.042, 6.235, 22.823], [4.163, 9.792, 19.18], [0.284, 4.488, 21.063], [9.668, 2.74, 21.342], [2.756, 7.991, 18.67], [3.006, 0.989, 20.864], [5.532, 4.488, 21.053], [3.043, 2.731, 22.828], [5.457, 10.209, 15.469], [9.67, 6.24, 21.338], [3.771, 0.931, 17.163], [0.599, 2.738, 22.879], [9.681, 3.096, 15.654], [4.107, 4.574, 17.366], [5.06, 1.405, 13.22], [8.158, 9.405, 14.356], [5.256, 2.818, 17.41], [0.53, 6.283, 16.761], [6.22, 5.344, 16.079], [0.153, 9.552, 17.297], [5.533, 7.986, 21.044], [4.414, 6.236, 21.349], [3.009, 7.976, 20.864], [8.29, 2.744, 22.807], [8.127, 7.917, 18.65], [6.831, 3.596, 18.188], [4.102, 6.286, 19.247], [1.751, 7.986, 22.448], [1.75, 4.485, 22.455], [8.259, 4.49, 20.85], [1.559, 2.622, 18.931], [5.38, 6.356, 17.568], [8.259, 0.994, 20.85], [7.0, 0.991, 22.433], [9.456, 6.308, 19.263], [2.686, 0.965, 18.899], [8.29, 9.741, 22.8], [2.651, 4.483, 18.713], [8.118, 4.709, 14.804], [8.103, 0.822, 18.744], [3.007, 4.478, 20.871], [0.6, 9.738, 22.876], [4.416, 9.737, 21.341], [4.181, 8.0, 17.268], [1.752, 0.986, 22.451], [4.126, 2.633, 19.187], [0.287, 7.991, 21.054], [8.303, 4.682, 18.781], [5.852, 9.74, 22.862], [8.291, 6.244, 22.802], [1.554, 8.078, 16.9], [8.261, 7.988, 20.847], [6.98, 9.61, 18.975], [6.919, 6.224, 18.866], [5.53, 0.99, 21.048], [0.145, 2.579, 17.333], [5.505, 9.698, 17.494], [5.226, 2.403, 15.517], [2.277, 9.828, 13.45], [2.759, 0.943, 16.195], [6.395, 1.093, 17.742], [0.832, 5.916, 14.793], [2.39, 5.79, 12.928], [9.683, 10.117, 9.561], [9.468, 0.82, 17.277], [9.743, 9.577, 10.794], [8.988, 4.234, 15.722], [7.073, 5.563, 15.081], [9.33, 9.576, 14.697], [1.141, 5.57, 13.493], [6.502, 8.685, 14.703], [6.92, 6.672, 14.264], [1.249, 4.328, 17.143], [1.494, 1.037, 16.742], [0.021, 9.719, 15.154]]}, "run_times": ["melt and quench of 2 cells with the learned potential PET-MAD, 64 runs (162 atoms): 2,270 to 5,914 s each on 4 vCPUs (AMD EPYC, Intel Xeon).", "r²SCAN relaxation, 128 runs (162 atoms): 100 to 643 s each on 16 vCPUs (AMD EPYC, Intel Xeon).", "HSE06 single point, 4 runs (162 atoms): 391 to 588 s each on 16 vCPUs (AMD EPYC)."]}